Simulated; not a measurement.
{"formula": "Cu8ZnIn3", "space_group": "R3m", "property": "relaxed structure and formation energy", "method": {"name": "r²SCAN", "program": "dft", "known_error": "On alloys and other crystals with few anions or none in our tests, it missed measured formation enthalpies by 0.05 eV per atom and volumes by 1.5% on average. Its competing phases and elements may have used any of our builds. Put on one zero, their energies agreed within 0.13 meV per atom in nine of ten, but about one magnetic run in fifty ended in another state."}, "notes": ["A learned potential took the relaxation's first steps, and DFT finished it. No distortion of lower symmetry was looked for, except any that an order of spins or orbitals brings, so the crystal may be unstable against one.", "The hull is built from a list of measured and predicted phases of these elements, in the same method. Most of those were relaxed by a learned potential and then loosely by DFT, which in a few left the potential's cell as it was.", "In our tests the cohesive energies of 22 transition metals missed by 0.4 eV per atom on average, and a compound carries its elements' errors in proportion.", "The states at the Fermi level are averaged over about 0.1 eV.", "A label such as Cu1 counts that element's sites, in the structure's order.", "The formation energy is relative to fcc Cu, hcp Zn and tetragonal In.", "Our list of phases has no other structure of this formula, so none was compared."], "values": {"formation_energy_eV_per_atom": -0.014, "energy_above_hull_meV_per_atom": 42, "cohesive_energy_eV_per_atom": 3.33, "band_gap_eV": 0.0, "states_at_fermi_level_per_eV_per_atom": 0.31, "unenhanced_sommerfeld_coefficient_mJ_per_K2_per_mol_of_atoms": 0.73, "density_g_per_cm3": 8.96, "volume_Å3_per_atom": 14.18, "magnetic_order": "none", "dimensions_of_bonding": 3, "is_polar": true, "nearest_neighbours_Å": {"Cu–Cu": 2.45, "Cu–In": 2.81, "Cu–Zn": 2.82}, "neighbours": {"Cu1": "6 Cu (3 at 2.49 and 3 at 2.50 Å) and 6 In (3 at 2.89 and 3 at 2.91 Å) [icosahedron]", "Cu2": "6 Cu at 2.45 Å, 3 In at 2.88 Å and 3 Zn at 2.88 Å [icosahedron]", "Cu3": "6 Cu (3 at 2.45, 2 at 2.47 and 1 at 2.49 Å), 1 Zn at 2.82 Å and 5 In (2 at 2.89, 2 at 2.92 and 1 at 3.04 Å) [icosahedron]", "Cu4": "6 Cu (1 at 2.45, 4 at 2.46 and 1 at 2.50 Å), 4 In (1 at 2.81, 2 at 2.84 and 1 at 2.95 Å) and 2 Zn at 2.91 Å [icosahedron]", "Zn": "12 Cu (3 at 2.82, 3 at 2.88 and 6 at 2.91 Å) and 4 In (1 at 2.97 and 3 at 2.98 Å)", "In1": "12 Cu (6 at 2.84, 3 at 2.91 and 3 at 3.04 Å), 1 Zn at 2.97 Å and 3 In at 3.08 Å", "In2": "12 Cu (9 at 2.89 and 3 at 2.95 Å) and 4 In (3 at 3.08 and 1 at 3.09 Å)", "In3": "12 Cu (3 at 2.81, 3 at 2.88 and 6 at 2.92 Å), 3 Zn at 2.98 Å and 1 In at 3.09 Å"}, "lowest_mixture_of_other_formulas": [{"formula": "Cu10In7", "space_group": "C2/m", "share_of_atoms": 0.447, "formation_energy_eV_per_atom": -0.051, "structure_is_from": "the Materials Project"}, {"formula": "Cu3Zn", "space_group": "Pm-3m", "share_of_atoms": 0.333, "formation_energy_eV_per_atom": -0.076, "structure_is_by_analogy": true}, {"formula": "Cu7In3", "space_group": "P-1", "share_of_atoms": 0.219, "formation_energy_eV_per_atom": -0.038, "structure_is_from": "the Materials Project"}], "energy_above_that_mixture_meV_per_atom": 42}, "structure": {"cell": {"a": 4.927, "c": 24.283}, "sites": [["Cu", "3a", 0, 0, 0], ["Cu", "3a", 0, 0, 0.5001], ["Cu", "9b", 0.166, 0.834, 0.0845], ["Cu", "9b", 0.1667, 0.8333, 0.5821], ["Zn", "3a", 0, 0, 0.185], ["In", "3a", 0, 0, 0.3072], ["In", "3a", 0, 0, 0.6887], ["In", "3a", 0, 0, 0.8157]], "relaxed_in": "r²SCAN", "before_relaxation": {"source": "a calculated one from the Alexandria database", "space_group": "R3m", "cell": {"a": 5.02, "c": 24.382}, "sites": [["Cu", "3a", 0, 0, 0], ["Cu", "3a", 0, 0, 0.5001], ["Cu", "9b", 0.166, 0.834, 0.0844], ["Cu", "9b", 0.1666, 0.8334, 0.5823], ["Zn", "3a", 0, 0, 0.1839], ["In", "3a", 0, 0, 0.3063], ["In", "3a", 0, 0, 0.6888], ["In", "3a", 0, 0, 0.816]]}}, "notes_on_the_results": {"notes": ["The relaxed crystal is itself among the listed phases, one from Alexandria.", "No lower state came from starting with parallel spins."]}, "run_times": {"relaxation_and_ground_state": ["The learned potential PET-MAD, first guess at the structure, which DFT may not use (12 atoms): 9 s on 4 vCPUs (Intel Xeon).", "r²SCAN single point, 5 runs (12 atoms): from 13 s (64 k-points, spin-polarised) to 26 s (500 k-points) on 4 vCPUs (AMD EPYC), summing to 1.7 min.", "r²SCAN relaxation, 2 runs (12 atoms): 21 s (256 k-points, 9 steps) and 21 s (500 k-points, 6 steps) on 16 vCPUs (AMD EPYC).", "r²SCAN single point with band energies (12 atoms, 256 k-points, bands at 150 k-points): 19 s on 16 vCPUs (AMD EPYC).", "Together these used 24 vCPU-minutes."]}}